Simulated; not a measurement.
{"formula": "Cd2AsCl", "space_group": "Pmma", "property": "refractive index and optical absorption", "method": {"name": "r²SCAN+rVV10 by independent particles, moved to HSE06's gap, without excitons, local fields, phonons or spin–orbit coupling", "program": "dft", "known_error": "In our tests on 54 crystals with direct gaps over 1.2 eV, it missed the refractive index measured below the gap by 3% on average, while Abbe numbers were about a quarter too high, and absorption near the edge was often only half the measured."}, "notes": ["The onsets share the error of HSE06's gap. In our tests on 150 semiconductors to which it gave 1 to 4 eV, HSE06 missed the measured gap by 0.3 eV on average, and was up to about 1 eV too narrow in ionic ones.", "The remaining notes are on the crystal's structure and ground state.", "The gap in r²SCAN+rVV10 is typically 20 to 30% too narrow, by our tests."], "caution": "Some of these results are doubtful; see the notes after them.", "structure": {"cell": {"a": 10.899, "b": 4.663, "c": 8.987}, "sites": [["Cd", "2a", 0, 0, 0], ["Cd", "2e", 0.25, 0, 0.3047], ["Cd", "4j", 0.079, 0.5, 0.7092], ["As", "4i", 0.0193, 0, 0.2797], ["Cl", "2f", 0.25, 0.5, 0.5008], ["Cl", "2f", 0.25, 0.5, 0.9234]], "relaxed_in": "r²SCAN+rVV10", "starting_structure": "a calculated one, made by putting other elements into a structure from the Materials Project or the Crystallography Open Database and relaxing it with the learned potential PET-OMat"}, "values": {"refractive_index_at_long_wavelengths": 2.44, "electronic_permittivity": 5.96, "refractive_index_at_589_nm": 2.78, "refractive_index_at_589_nm_by_polarisation": {"along a": 2.63, "along b": 2.97, "along c": 2.71}, "birefringence_at_long_wavelengths": 0.142, "birefringence_at_589_nm": 0.345, "abbe_number": null, "onset_of_direct_absorption_at_1_per_μm_eV": 2.17, "onset_above_band_gap_eV": 0.51, "onset_of_direct_absorption_at_10_per_μm_eV": 2.89, "direct_absorption_at_589_nm_per_μm": 0.34, "efficiency_of_an_ideal_solar_cell_0.5_μm_thick_by_direct_absorption_percent": 14.2}, "ground_state": {"method": "r²SCAN+rVV10", "program": "dft", "energy_above_hull_meV_per_atom": 43, "magnetic_order": "none"}, "notes_on_the_results": {"notes": ["Every transition is moved up by 0.46 eV, which makes the least direct gap 1.87 eV, as in HSE06. The band gap in HSE06 is 1.66 eV, and without phonons nothing is absorbed between the two.", "The transition across r²SCAN+rVV10's least direct gap, at Γ, is forbidden or nearly so: its Kane energy 2|p|²/m is under 0.01 eV. The first transition at that point whose mean Kane energy is 1 eV or more lies 0.22 eV higher.", "Some polarisation reaches 1 per μm at 2.13 eV, and at 2.37 eV all of them do, a spread of 0.24 eV. By axis, it is first reached at 2.37 eV along a, 2.17 eV along b and 2.13 eV along c.", "Up to 9 eV, the mean ε₂, smoothed by 0.1 eV, has a peak of 8.1 at 5.1 eV.", "Light of 589 nm lies above the direct gap, so the index there is the real part of a complex one, which we haven't tested and which can change fast with the wavelength. The mean index rises by 0.2679 from 656 to 486 nm, for an Abbe number of 6.6, which doesn't count, since the crystal absorbs at or near those wavelengths.", "Sunlight (AM1.5G) offers 23.6 mA/cm² above the band gap of 1.66 eV, of which a film 500 nm thick on a mirror, with no reflection at its front, absorbs 11.5 by direct transitions. With only the radiative loss of a perfect absorber with that gap, a film's efficiency would be 14.2%."]}, "run_times": {"this_property": ["HSE06 single point with band energies (16 atoms, 54 k-points, bands at 5 k-points): 40 s on 32 vCPUs (Intel Xeon).", "r²SCAN+rVV10 single point with independent-particle optics (16 atoms, 40 k-points, 20-point k-mesh for the optics, 205 bands, k·p interpolation between the k-points): 2.9 min on 4 vCPUs (Intel Xeon).", "r²SCAN+rVV10 single point with independent-particle optics (16 atoms, 40 k-points, 1 k-point for the optics, 26 empty bands): 58 s on 4 vCPUs (Intel Xeon).", "Together these used 37 vCPU-minutes."]}}